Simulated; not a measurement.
{"formula": "BiCrAsO6", "space_group": "C2", "property": "effective masses", "method": {"name": "r²SCAN+U without spin–orbit coupling or phonons, as the bare bands' conductivity masses, averaged over each edge's carriers at 300 K", "program": "The DFT code and BoltzTraP2 26.3.1"}, "notes": ["A carrier's mass is the harmonic mean over directions.", "The distance to the next band is the least at one k-point, among the states within 0.1 eV of the edge.", "Spin–orbit coupling on its heavy atoms can change the masses markedly.", "The moments are held in their order, which a real crystal may have lost at 300 K. Another order, even of nearly the same energy, can halve or double a heavy mass.", "These masses can depend strongly on the U, and with the same U two codes differed by a quarter in one of our tests. Real carriers in such a crystal may hop as small polarons, which are left out.", "The remaining notes are on the crystal's structure and ground state.", "r²SCAN+U can choose the wrong magnetic order, or give one to a crystal that really has none."], "caution": "Some of these results are doubtful; see the notes after them.", "values": {"electron_mass_mₑ": 5.9, "electron_masses_by_direction_mₑ": {"at 12° from the normal to the ab plane": 2.7, "at 12° from a": 11, "along b": 23}, "electron_density_of_states_mass_mₑ": 8.1, "effective_density_of_conduction_states_at_300_K_per_cm3": 5.7e+20, "distance_to_the_next_conduction_band_of_its_spin_eV": 1.56, "hole_mass_mₑ": 1.2, "hole_masses_by_direction_mₑ": {"at 19° from [101]": 0.76, "at 18° from [10−1]": 1.4, "along b": 2.0}, "hole_density_of_states_mass_mₑ": 1.2, "effective_density_of_valence_states_at_300_K_per_cm3": 3.3e+19, "distance_to_the_next_valence_band_of_its_spin_eV": 0.45}, "structure": {"cell": {"a": 5.029, "b": 8.532, "c": 4.974, "beta": 91.23}, "sites": [["Bi", "2a", 0, 0, 0], ["Cr", "2b", 0, 0.6654, 0.5], ["As", "2b", 0, 0.3236, 0.5], ["O", "4c", 0.1253, 0.4847, 0.705], ["O", "4c", 0.1793, 0.1814, 0.7114], ["O", "4c", 0.2002, 0.7993, 0.7089]], "relaxed_in": "r²SCAN+U (U = 1 eV on Cr)", "starting_structure": "a calculated one from the Alexandria database"}, "ground_state": {"method": "r²SCAN+U", "program": "dft", "energy_above_hull_meV_per_atom": 42, "magnetic_order": "antiferromagnetic"}, "notes_on_the_results": {"notes": ["The gap of these bands, 0.79 eV, is well under HSE06's, 1.79, but HSE06 can overstate the gaps of such compounds, so either may be the nearer.", "The magnetic cell is twice as large as the crystal's primitive cell. That folds the bands, so the next band can be the same one, brought from another wavevector.", "The remaining notes are on the crystal's structure and ground state.", "In our tests on oxides of tetravalent or pentavalent Cr, so narrow a gap in r²SCAN with a U was typically a quarter of HSE06's. So it may be several times too narrow, though the only one that we could set against measurement was too wide."], "on_the_method": {"known_error": "We have no test on magnets or on bands as narrow as its electrons', whose masses depend strongly on the functional and the U, and whose real carriers often hop as small polarons."}}, "run_times": {"this_property": ["r²SCAN+U single point with band energies, 6 runs (18 atoms, 224 k-points, spin-polarised): from 32 s (bands at 1 k-point) to 91 s (bands at 320 k-points) on 16 vCPUs (AMD EPYC), summing to 7.1 min.", "BoltzTraP2, band interpolation and Boltzmann transport (18 atoms, 6 bands, 663 irreducible k-points): 9 s on 4 vCPUs (AMD EPYC).", "Together these used 1.9 vCPU-hours."]}}